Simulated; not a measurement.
{"series": "β-hydride elimination, as the top layers change (reaction: PHC(CH₃)₃* → PH* + H* + CH₂C(CH₃)₂(g); crystal: Si; face: (001)-2×1; cover of the other sites: none; site: the two atoms of one dimer; other atom's group: H)", "what_changes": "the top layers", "about": "These values are gathered from the members' own records, and the series may have further members that aren't given here. A pair of members is compared in the methods that have both. The methods disagree on it if two put it in opposite orders, each by more than any stated margin, and it's otherwise too close to tell if one is within that margin. Signs are counted likewise. A percentage is null where the mean size is within the margin. Agreement between methods doesn't show that they're right.", "quantities": [{"quantity": "the barrier from the lowest earlier minimum on the surface to the saddle, in eV", "methods_and_checks": ["Plane-wave PAW DFT on slabs in the DFT code, with no zero-point terms. A learned potential proposed the structures, r²SCAN+rVV10 converged them, and any other method is a single point on those. Too few measurements were found to check this sort of step. Against 2 barriers to ethylene's leaving from ethyl groups on Si(001), with and without Ge, with zero-point terms added and the lowest of our mechanisms for each, r²SCAN+rVV10 was off by 0.06 eV on average (3% of their mean size), and too high in 1. On the same structures the error was 0.17 eV (9%) in HSE06-D3(BJ), 0.16 eV (8%) in rev-vdW-DF2, 0.59 eV (31%) in RPBE. Both references rest on desorption peaks with an assumed prefactor, and are uncertain by about 15%. RPBE has no dispersion term, so can put a state that dispersion binds, as it does a large adsorbed molecule, far too high. The methods' agreement is therefore also counted without it."], "members": [{"member": "the crystal's own, at the two atoms of one dimer (Si–PHC(CH₃)₃ and Si–H)", "note": "Its own record lists a doubt.", "r²SCAN+rVV10": 1.75, "HSE06-D3(BJ)": 1.99, "rev-vdW-DF2": 1.66, "RPBE": 1.44}, {"member": "with its top layer of Ge, at the two atoms of one dimer (Ge–PHC(CH₃)₃ and Ge–H)", "r²SCAN+rVV10": 2.25, "HSE06-D3(BJ)": 2.49, "rev-vdW-DF2": 2.16, "RPBE": 2.09}], "agreement": {"margin": 0.03, "all methods but RPBE": {"on_each_member's_sign": {"agree": 2, "disagree": 0}, "on_each_pair's_order": {"agree": 1, "disagree": 0}}, "all methods": {"on_each_member's_sign": {"agree": 2, "disagree": 0}, "on_each_pair's_order": {"agree": 1, "disagree": 0}}, "HSE06-D3(BJ) against r²SCAN+rVV10": {"on_each_member's_sign": {"agree": 2, "disagree": 0}, "on_each_pair's_order": {"agree": 1, "disagree": 0}, "mean_difference": 0.24, "mean_absolute_difference_as_percent_of_the_mean_size": 12.0, "mean_absolute_difference_in_changes_between_members_as_percent_of_their_mean_size": 0.0}, "rev-vdW-DF2 against r²SCAN+rVV10": {"on_each_member's_sign": {"agree": 2, "disagree": 0}, "on_each_pair's_order": {"agree": 1, "disagree": 0}, "mean_difference": -0.09, "mean_absolute_difference_as_percent_of_the_mean_size": 4.5, "mean_absolute_difference_in_changes_between_members_as_percent_of_their_mean_size": 0.0}, "RPBE against r²SCAN+rVV10": {"on_each_member's_sign": {"agree": 2, "disagree": 0}, "on_each_pair's_order": {"agree": 1, "disagree": 0}, "mean_difference": -0.235, "mean_absolute_difference_as_percent_of_the_mean_size": 11.8, "mean_absolute_difference_in_changes_between_members_as_percent_of_their_mean_size": 30.0}}}, {"quantity": "the largest rise on the whole way from the reactants to the products, any desorption included, in eV", "methods_and_checks": ["Plane-wave PAW DFT on slabs in the DFT code, with no zero-point terms. A learned potential proposed the structures, r²SCAN+rVV10 converged them, and any other method is a single point on those. Too few measurements were found to check this sort of step. Against 2 barriers to ethylene's leaving from ethyl groups on Si(001), with and without Ge, with zero-point terms added and the lowest of our mechanisms for each, r²SCAN+rVV10 was off by 0.06 eV on average (3% of their mean size), and too high in 1. On the same structures the error was 0.17 eV (9%) in HSE06-D3(BJ), 0.16 eV (8%) in rev-vdW-DF2, 0.59 eV (31%) in RPBE. Both references rest on desorption peaks with an assumed prefactor, and are uncertain by about 15%. RPBE has no dispersion term, so can put a state that dispersion binds, as it does a large adsorbed molecule, far too high. The methods' agreement is therefore also counted without it."], "members": [{"member": "the crystal's own, at the two atoms of one dimer (Si–PHC(CH₃)₃ and Si–H)", "note": "Its own record lists a doubt.", "r²SCAN+rVV10": 1.75, "HSE06-D3(BJ)": 1.99, "rev-vdW-DF2": 1.66, "RPBE": 1.44}, {"member": "with its top layer of Ge, at the two atoms of one dimer (Ge–PHC(CH₃)₃ and Ge–H)", "r²SCAN+rVV10": 2.25, "HSE06-D3(BJ)": 2.49, "rev-vdW-DF2": 2.16, "RPBE": 2.09}], "agreement": {"margin": 0.03, "all methods but RPBE": {"on_each_member's_sign": {"agree": 2, "disagree": 0}, "on_each_pair's_order": {"agree": 1, "disagree": 0}}, "all methods": {"on_each_member's_sign": {"agree": 2, "disagree": 0}, "on_each_pair's_order": {"agree": 1, "disagree": 0}}, "HSE06-D3(BJ) against r²SCAN+rVV10": {"on_each_member's_sign": {"agree": 2, "disagree": 0}, "on_each_pair's_order": {"agree": 1, "disagree": 0}, "mean_difference": 0.24, "mean_absolute_difference_as_percent_of_the_mean_size": 12.0, "mean_absolute_difference_in_changes_between_members_as_percent_of_their_mean_size": 0.0}, "rev-vdW-DF2 against r²SCAN+rVV10": {"on_each_member's_sign": {"agree": 2, "disagree": 0}, "on_each_pair's_order": {"agree": 1, "disagree": 0}, "mean_difference": -0.09, "mean_absolute_difference_as_percent_of_the_mean_size": 4.5, "mean_absolute_difference_in_changes_between_members_as_percent_of_their_mean_size": 0.0}, "RPBE against r²SCAN+rVV10": {"on_each_member's_sign": {"agree": 2, "disagree": 0}, "on_each_pair's_order": {"agree": 1, "disagree": 0}, "mean_difference": -0.235, "mean_absolute_difference_as_percent_of_the_mean_size": 11.8, "mean_absolute_difference_in_changes_between_members_as_percent_of_their_mean_size": 30.0}}}, {"quantity": "the reaction energy, in eV", "methods_and_checks": ["Plane-wave PAW DFT on slabs in the DFT code, with no zero-point terms. A learned potential proposed the structures, r²SCAN+rVV10 converged them, and any other method is a single point on those. Too few measurements were found to check this sort of step. Against 2 barriers to ethylene's leaving from ethyl groups on Si(001), with and without Ge, with zero-point terms added and the lowest of our mechanisms for each, r²SCAN+rVV10 was off by 0.06 eV on average (3% of their mean size), and too high in 1. On the same structures the error was 0.17 eV (9%) in HSE06-D3(BJ), 0.16 eV (8%) in rev-vdW-DF2, 0.59 eV (31%) in RPBE. Both references rest on desorption peaks with an assumed prefactor, and are uncertain by about 15%. RPBE has no dispersion term, so can put a state that dispersion binds, as it does a large adsorbed molecule, far too high. The methods' agreement is therefore also counted without it."], "members": [{"member": "the crystal's own, at the two atoms of one dimer (Si–PHC(CH₃)₃ and Si–H)", "note": "Its own record lists a doubt.", "r²SCAN+rVV10": 0.65, "HSE06-D3(BJ)": 0.83, "rev-vdW-DF2": 0.66, "RPBE": -0.15}, {"member": "with its top layer of Ge, at the two atoms of one dimer (Ge–PHC(CH₃)₃ and Ge–H)", "r²SCAN+rVV10": 1.26, "HSE06-D3(BJ)": 1.4, "rev-vdW-DF2": 1.26, "RPBE": 0.47}], "agreement": {"margin": 0.03, "all methods but RPBE": {"on_each_member's_sign": {"agree": 2, "disagree": 0}, "on_each_pair's_order": {"agree": 1, "disagree": 0}}, "all methods": {"on_each_member's_sign": {"agree": 1, "disagree": 1}, "on_each_pair's_order": {"agree": 1, "disagree": 0}}, "HSE06-D3(BJ) against r²SCAN+rVV10": {"on_each_member's_sign": {"agree": 2, "disagree": 0}, "on_each_pair's_order": {"agree": 1, "disagree": 0}, "mean_difference": 0.16, "mean_absolute_difference_as_percent_of_the_mean_size": 16.8, "mean_absolute_difference_in_changes_between_members_as_percent_of_their_mean_size": 6.6}, "rev-vdW-DF2 against r²SCAN+rVV10": {"on_each_member's_sign": {"agree": 2, "disagree": 0}, "on_each_pair's_order": {"agree": 1, "disagree": 0}, "mean_difference": 0.005, "mean_absolute_difference_as_percent_of_the_mean_size": 0.5, "mean_absolute_difference_in_changes_between_members_as_percent_of_their_mean_size": 1.6}, "RPBE against r²SCAN+rVV10": {"on_each_member's_sign": {"agree": 1, "disagree": 1}, "on_each_pair's_order": {"agree": 1, "disagree": 0}, "mean_difference": -0.795, "mean_absolute_difference_as_percent_of_the_mean_size": 83.2, "mean_absolute_difference_in_changes_between_members_as_percent_of_their_mean_size": 1.6}}}]}